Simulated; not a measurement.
{"formula": "ZnGa2Te4", "space_group": "I-4", "property": "point defect", "of": {"defect": "Ga vacancy", "site": ["Ga", "2b", 0, 0, 0.5]}, "method": {"name": "HSE06 supercell at one k-point, with the atoms held where r²SCAN+rVV10 left them after a search in PBEsol, and corrected for its size", "program": "VASP 6.6.1, with our DFT code for the band gap and the permittivities, and pydefect 0.10.1 for the correction", "known_error": "This sort of defect wasn't checked systematically, but donors' levels deeper than 0.1 eV were 0.3 eV from measured ones on average, and anion vacancies' 0.5 eV; it binds localised holes less deeply than our study in r²SCAN, by up to 2 eV in the widest gaps."}, "notes": ["Charges from +3 to −3 were calculated, in a supercell of 56 atoms whose images lie 11.9 Å apart. There, at one mean-value k-point, away from Γ, VASP relaxed 34 defect structures with PBEsol, and then, with r²SCAN+rVV10, the best at each charge that the defect held. A relaxation stops, often at its first step in the second functional, once it is predicted to gain under 4 meV more in the first or 8 meV in the second, and that gain is counted. One that runs out of steps may have up to 50 meV left. The size correction (after Kumagai and Oba) uses a static permittivity of 11.4 to 11.9 by axis. Of two sites it is on the one that is lowest at a charge of −3, by 0.11 eV in PBEsol. Its other charges were started only there, and on another site its levels may differ.", "The remaining notes are on the crystal's structure and ground state.", "The gap in r²SCAN+rVV10 is typically 20 to 30% too narrow, by our tests.", "With spin–orbit coupling a gap in r²SCAN+rVV10 is usually too narrow, so it needn't be nearer the real one than the gap without."], "caution": "Some of these results are doubtful; see the notes after them.", "values": {"host_band_gap_eV": 1.8, "stable_charges": [0, -1, -2, -3], "further_charges_may_be_stable": true, "transition_levels": [{"charges": "0/-1", "above_valence_band_eV": null, "below_conduction_band_eV": null}, {"charges": "-1/-2", "above_valence_band_eV": 0.87, "below_conduction_band_eV": 0.93}, {"charges": "-2/-3", "above_valence_band_eV": null, "below_conduction_band_eV": null}]}, "structure": {"cell": {"a": 5.971, "c": 11.811}, "sites": [["Zn", "2a", 0, 0, 0], ["Ga", "2b", 0, 0, 0.5], ["Ga", "2c", 0, 0.5, 0.25], ["Te", "8g", 0.2327, 0.2645, 0.6335]], "relaxed_in": "r²SCAN+rVV10", "starting_structure": "a calculated one from the Materials Project"}, "ground_state": {"method": "r²SCAN+rVV10", "program": "our DFT code", "energy_above_hull_meV_per_atom": 0, "magnetic_order": "none"}, "notes_on_the_results": {"notes": ["VASP then ran HSE06 on eight of the defect's structures and on the perfect cell, with the atoms held. Those are the states that were stable in r²SCAN or might become so, and the hybrid hasn't tested any other charge. The valence-band top is the perfect cell's highest level, moved by r²SCAN's step from its k-point to the true top, and the gap of 1.8 eV is HSE06's by our DFT code. These values leave out spin–orbit coupling, which narrows the ground state's gap by 0.27 eV.", "At a charge of +1 its lowest structure was run only without spin, between two states that have spin. So a lower state there may have been missed, and the level that skips it isn't settled.", "A charge of +2 or +3 isn't counted, since its last carriers may belong to the host, and stay near the defect only in so small a cell. But it may be a real state of the defect.", "A carrier is widely spread in the hybrid. In so small a cell its exchange with itself and the size correction then make its level too deep, so that isn't settled. In our tests such acceptors came out 0.15 to 0.35 eV deeper than measured.", "A hybrid can put a charge's structures and spins in another order than r²SCAN+rVV10 does, and tends to favour bonds between anions. So any other one that r²SCAN+rVV10 had relaxed was to be repeated too, if by r²SCAN+rVV10's differences of energy it would come within 0.2 eV of being stable in HSE06, or within 0.8 eV where it has more such bonds than r²SCAN+rVV10's choice. That added one run, at a charge of −1, but that changes none of the stable states.", "As the Fermi level rises through the gap, the defect's charge seems to go from +3 to +2, then 0, then −1, then −2, then −3. (+3/+2) isn't settled, and came out 0.16 eV above the valence-band top and 1.64 eV below the conduction-band bottom. (+2/0) isn't settled, and came out 0.27 eV above the valence-band top and 1.53 eV below the conduction-band bottom. It takes more than one electron at once, but there the charge +1 lies 0.06 eV higher, so near that a negative U isn't shown. (0/−1) isn't settled, and came out 0.43 eV above the valence-band top and 1.37 eV below the conduction-band bottom. (−1/−2) lies 0.87 eV above the valence-band top and 0.93 eV below the conduction-band bottom.", "At a charge of −3, its 4 nearest Te (at first 2.63 Å away) move about 0.2 Å inwards. At a charge of −2, with one unpaired electron and 70% of the atoms' spin on two Te, its 4 nearest Te (at first 2.63 Å away) move by 0.1 to 0.5 Å inwards. At a charge of −1, with two unpaired electrons and 73% of the atoms' spin on four Te, its 4 nearest Te (at first 2.63 Å away) move by 0.1 to 0.4 Å inwards. At a charge of 0, with one unpaired electron and 65% of the atoms' spin on two Te, its 4 nearest Te (at first 2.63 Å away) move by up to 0.7 Å inwards, and two Te have formed a bond of 3.20 Å. At a charge of +2, with one unpaired electron and 83% of the atoms' spin on four Te, one Te atom nearby moves 2.6 Å, into the empty site, and then has 3 Te at 2.89 to 2.91 Å.", "At a charge of 0 a carrier has a wide orbital, which in so small a cell gains up to 0.08 eV too much by exchange with itself, so it may be bound that much less.", "At a charge of −1 or above, the vacancy's holes can bond the anions around it in many ways. So further starting structures brought those anions together, or moved one towards the empty site. The most promising new structures, if any, were also relaxed in r²SCAN+rVV10, and count where it finds them clearly lower. A still lower one isn't ruled out. That near the valence-band top, and at so high a charge, (+3/+2) and (+2/0) may not lie in the gap at all, given the error of the correction for the cell's size.", "Each charge's spin was chosen at a k-point that splits degenerate levels, and in PBEsol unless another came close there, so a higher one may be the true one. At a charge of +2 it has in effect become Te on Ga's site beside a vacancy of Te. No barrier to that change was calculated, so a plain vacancy may persist, with other levels. Only the nearest neighbours are listed, so longer bonds may be left out.", "The study in r²SCAN has these doubts, which the hybrid hasn't tested. With the Fermi level at the conduction-band bottom, Zn on Ga's site and a distant vacancy of Zn together may cost less, so there this vacancy may turn into such a pair.", "Separate calculations, on this crystal or similar ones, suggest that, at a charge of −3, the vacancy may have a lower structure than this search found, in which an atom of another element has left its own site for the empty one. So the values that this is estimated to change most aren't given, and others may be off by some tenths of an eV. The other values and notes are for the structures that were found, which may persist behind a barrier that wasn't calculated."]}, "run_times": {"this_property": ["Our DFT code, r²SCAN single point, 2 runs (7 atoms): 6 s (4×4×4 k-mesh) and 13 s (200 k-points) on 4 vCPUs.", "Our DFT code, r²SCAN single point with band energies, 2 runs (7 atoms, 4×4×4 k-mesh): 8 s (bands at 27 k-points) and 18 s (bands at 62 k-points) on 4 vCPUs.", "Our DFT code, HSE06 single point with band energies (7 atoms, 75 k-points, bands at 4 k-points): 1.8 min on 16 vCPUs (AMD EPYC).", "Our DFT code, r²SCAN single point with band energies (7 atoms, 5×5×5 k-mesh, bands at 4 k-points): 9 s on 4 vCPUs (AMD EPYC).", "Our DFT code, r²SCAN DFPT Γ-point phonons, permittivity and Born charges with their ground state (7 atoms, 75 k-points, 7×7×7 k-mesh for the density and further k-points of its own for the field's response): 65 s on 16 vCPUs (AMD EPYC).", "pydefect, finite-size charge corrections, 51 runs: 2 to 4 s each on 4 vCPUs, summing to 2.4 min.", "Its runs, timed or not, include those on the perfect crystal, and the semilocal search for the defect's structures."]}}